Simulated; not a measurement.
{"formula": "Ca3LaIn4", "space_group": "R-3m", "property": "orbital make-up of the electronic states", "method": {"name": "r²SCAN, with Löwdin's projections of the states", "program": "our DFT code", "known_error": "In our tests on 61 crystals, our DFT code and VASP agreed within 0.05 eV on a centre and 1 point on a share nine times in ten, but another choice of orbitals often changes a share by 10 to 60% of itself, and typically moves a centre by 0.1 eV, or by 0.3 for an early metal's d and 0.7 for a metal's p."}, "notes": ["Our DFT code projects the states on free atoms' orbitals, made orthogonal by Löwdin's method, and our own script averages over energy, so counts and shares are approximate.", "A shell's centre is the mean energy of the middle 80% of its filled states, over all its element's atoms, and its marks are the means around their 10% and 90% points. Its count includes its share of the bonds, so a formally empty shell has one too.", "Energies are from the Fermi level, and states are counted down to −12 eV, or −17 for La 5d, In 5s and In 5p. A shell may have gaps between its marks, so its centre is a mean and needn't be a level. Weight in a distant band can pull a mark far out, and the centre too.", "Densities of states are of both spins, and are converged to about 5%, except beside narrow peaks and in dips. Those at the Fermi level are averaged over about 0.1 eV, so beside a steep edge they take in its tail.", "The rest of the states lies in shells that aren't named, such as most elements' outer s, or in no orbital, as between the atoms. Most metals' empty p shells aren't projected on, so their neighbours' counts and shares take in part of that weight.", "The empty d shell of Ca is projected on for the shares, and not for the counts.", "The d shells of Ca and La are wide enough to take in part of the neighbours' states, so their weight in the filled states and at the Fermi level can be too high.", "The f shell of La is empty in the free atom, so its count is mixed in from other states, and its weight in the filled states and at the Fermi level depends much on the projection.", "These states are calculated without spin–orbit coupling, which would split In 5p."], "values": {"filled_shells": {"La 5d": {"electrons_per_atom": 2.4, "centre_eV": -2.03, "lower_mark_eV": -5.4, "upper_mark_eV": -0.3}, "La 4f": {"electrons_per_atom": 0.1, "centre_eV": -0.91, "lower_mark_eV": -3.2, "upper_mark_eV": -0.1}, "In 5s": {"electrons_per_atom": 1.5, "centre_eV": -5.36, "lower_mark_eV": -6.6, "upper_mark_eV": -2.8}, "In 5p": {"electrons_per_atom": 2.5, "centre_eV": -1.58, "lower_mark_eV": -4.2, "upper_mark_eV": -0.4}}, "states_at_the_fermi_level_per_eV_per_atom": 0.54, "mean_states_per_eV_per_atom_in_ranges_from_the_fermi_level": {"−1.5 to 0 eV": 0.59, "−0.3 to 0 eV": 0.53, "0 to 0.3 eV": 0.49, "0 to 1.5 eV": 0.68}, "shares_at_the_fermi_level_percent": {"In 5p": 46, "Ca 3d": 25, "La 5d": 18, "In 5s": 4, "La 4f": 3, "the rest": 4}, "states_at_the_fermi_level_per_eV_per_atom_of_its_element": {"Ca 3d": 0.36, "La 5d": 0.78, "La 4f": 0.13, "In 5s": 0.039, "In 5p": 0.5}}, "structure": {"cell": {"a": 5.467, "c": 26.972}, "sites": [["Ca", "3a", 0, 0, 0], ["Ca", "6c", 0, 0, 0.2516], ["La", "3b", 0, 0, 0.5], ["In", "6c", 0, 0, 0.1235], ["In", "6c", 0, 0, 0.3742]], "relaxed_in": "r²SCAN", "starting_structure": "a calculated one from the Alexandria database"}, "ground_state": {"method": "r²SCAN", "program": "our DFT code", "energy_above_hull_meV_per_atom": 7, "magnetic_order": "none"}, "notes_on_the_results": {"notes": ["Within 1.5 eV of the Fermi level the density of states, per eV and atom and averaged over about 0.1 eV, is highest (1.29) at the upper end of that range. Within 1.5 eV of the Fermi level it is lowest (0.40) at −0.35 eV."]}, "run_times": {"this_property": ["Our DFT code, r²SCAN single point with density of states, 2 runs (8 atoms, 8×8×8 k-mesh, 14×14×14 k-mesh for the density of states): 32 to 39 s each on 16 vCPUs (AMD EPYC).", "Of these, the runs added for the analysis of the shells (methods run: r²SCAN) used 10 vCPU-minutes.", "Of these, the runs added for the analysis of the Fermi level (methods run: r²SCAN) used 8.5 vCPU-minutes.", "A calculation may also rest on runs that weren't added for it."]}}